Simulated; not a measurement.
{"formula": "Bi2Te3", "space_group": "R-3m", "property": "a dopant's or impurity's charge states, levels and formation energy", "of": {"defect": "H on Te's site", "site": ["Te", "6c", 0, 0, 0.2137]}, "series": ["Guests on Te's site in Bi2Te3 (R-3m)", "H on Te's site in different crystals"], "results": {"r²SCAN+rVV10": {"method": {"name": "r²SCAN+rVV10 supercell at one k-point, searched from several starting structures in PBEsol, corrected for its size, and set against HSE06's band edges, with the energies of the states that are stable or nearly so from a larger supercell of 95 atoms at four k-points", "program": "VASP 6.6.1 for the supercells and the alignment of the band edges, and our DFT code for the host's permittivities, gap in HSE06 and competing phases, with our own scripts for the search, the relaxations and the size correction", "known_error": "As it's run here, 16 levels of single donors were 0.12 eV from measured ones on average, or 39% of their mean depth. It gave no value for 4 more, which may be the harder ones. For impurities of all sorts it missed our pass mark in Ge, since it lacked over a fifth of the levels and it often mistook the change from one guest to another: 29 levels were 24% of the gap off on average, and mostly too high. The tests of the method as it's run here weren't blind: the calculation, and our rules for which values count, were refined after results on those cases had been seen, though nothing was fitted to them. With earlier builds and no larger supercell, a blind test missed our pass mark on 20 donors, whose depths were 0.15 eV from measured ones on average (75% of the mean depth). Formation energies were checked only for 8 interstitial 3d metals in Si, and were 0.43 eV (16%) from measured ones on average, and mostly too low.", "formation_energies": "They are VASP's, all lowered by 0.02 eV, which is our DFT code's difference from it on single points at a charge of +1, each with its own elements. That is because VASP's PAW files here are lighter."}, "values": {"host_band_gap_in_HSE06_eV": 0.84, "stable_charges": [1, -3], "transition_levels": [{"charges": "+1/-3", "above_valence_band_eV": 0.58, "below_conduction_band_eV": 0.26}], "formation_energy_with_fermi_level_at_valence_band_top_eV": {"+1": 1.66, "0": 2.44, "-1": 3.02, "-2": 3.82, "-3": 3.98}, "formation_energy_with_fermi_level_in_mid_gap_eV": 2.08, "growth_for_these_energies": {"favours_the_defect": "most", "chemical_potentials_from_elements_at_0_K_eV": {"H": -0.71, "Te": -0.45}, "in_equilibrium_with": ["H₂ gas at 1000 K and 1 bar", "solid Bi₈Te₇ from the Materials Project"]}, "capture_of_a_carrier": {"check_of_the_relaxation_energy": {"method": "r²SCAN+rVV10 in VASP, on its own structures, corrected for each cell's size", "in_the_first_supercell_at_one_k_point_eV": 0.72, "in_95_atoms_with_four_k_points_eV": 0.59, "note": "If the defect's level is nearly degenerate, those four can hide a real Jahn–Teller distortion, and that cell's value may itself be too low."}, "charge_before": -2, "captures": "electron", "zero_phonon_line_eV": 0.68, "relaxation_energy_eV": 0.72, "mean_phonon_energy_meV": null, "huang_rhys_factor": null, "classical_barrier_to_nonradiative_capture_eV": null, "emission_peak_if_radiative_eV": null, "emission_width_at_300_K_eV": null}}, "bader_charges": {"method": "Bader's partition of r²SCAN+rVV10's density in our DFT code, on VASP's structures and spins, in units of e. They are usually much smaller than formal charges.", "by_the_cell's_charge": {"+1": {"guest": -0.34, "atom_that_it_replaces": -0.42, "nearest_neighbours": [{"element": "Bi", "count": 1, "mean_charge": 0.84, "in_the_perfect_crystal": 0.75}]}, "−3": {"guest": -0.28, "atom_that_it_replaces": -0.42, "nearest_neighbours": [{"element": "Bi", "count": 1, "mean_charge": 0.27, "in_the_perfect_crystal": 0.74}]}}}, "second_code": {"method": "Our DFT code repeated the stable states in r²SCAN+rVV10 as single points on VASP's structures and spins, with its own PAW files and its own energies of the elements. It then searched each for a lower electronic state, with the spin free and the atoms held. The structures, the band edges, any change in a larger supercell and any hydrogen-like estimate are taken from the first calculation, so those aren't checked.", "levels_above_valence_band": {"(+1/−3)": {"VASP_eV": 0.58, "dft_eV": 0.58, "difference_as_percent_of_the_gap": 0.5}}, "formation_energy_from_the_elements_in_mid_gap": {"VASP_eV": 1.84, "dft_eV": 1.82, "difference_as_percent": -1.1}, "search_by_charge": {"+1": "It found no state more than 0.05 eV lower.", "−3": "It found no state more than 0.05 eV lower."}}, "g0w0": {"method": "Our DFT code ran G₀W₀ from r²SCAN, without spin–orbit coupling, on the host's own cell, with a k-mesh of 7×7×3, and on the defect's closed shells, with the supercell's 50 sites and one k-point. A closed shell's quasiparticle gives the level with the atoms held, and our own code corrects that for the cell's size, taking its charge as a point. VASP's energy of the relaxation that follows is added where an electron leaves, and subtracted where one arrives. A level that takes several electrons at once is the mean of its steps. These levels weren't converged in the cell's size or checked against measurements, and a d or f level can depend strongly on the functional from which G₀W₀ starts.", "host's_gap_eV": 0.81, "levels": {"(+1/−3)": {"r²SCAN+rVV10's_level_as_percent_of_HSE06's_gap": 69, "no_value_in_G₀W₀": "Some of the charge went to a band."}}}}, "HSE06": {"method": {"name": "HSE06 supercell at one k-point, with the atoms relaxed from where r²SCAN+rVV10 left them after a search in PBEsol, and corrected for its size, with r²SCAN+rVV10's changes of energy in a larger supercell of 95 atoms at four k-points", "program": "Our DFT code, after the semilocal runs in VASP 6.6.1, with our own scripts for the search, the relaxations and the size correction", "known_error": "As it's run here, 19 levels of single donors were 0.10 eV from measured ones on average, or 32% of their mean depth. It gave no value for 1 more, which may be the harder ones. For impurities of all sorts it missed our pass mark in Ge, since it lacked over a fifth of the levels and it often mistook the change from one guest to another: 30 levels were 24% of the gap off on average, and mostly too high. The tests of the method as it's run here weren't blind: the calculation, and our rules for which values count, were refined after results on those cases had been seen, though nothing was fitted to them. With an earlier build of VASP, no larger supercell and the atoms held, a blind test missed our pass mark on 20 donors, whose depths were 0.13 eV from measured ones on average (59% of the mean depth)."}, "values": {"host_band_gap_eV": 0.86, "stable_charges": [1, -3], "transition_levels": [{"charges": "+1/-3", "above_valence_band_eV": 0.62, "below_conduction_band_eV": 0.24}]}}, "DD-RSH-CAM": {"method": {"name": "DD-RSH-CAM supercell at one k-point, with the atoms relaxed from where r²SCAN+rVV10 left them after a search in PBEsol, and corrected for its size, with r²SCAN+rVV10's changes of energy in a larger supercell of 95 atoms at four k-points", "program": "Our DFT code, after the semilocal runs in VASP 6.6.1, with our own scripts for the search, the relaxations and the size correction", "known_error": "As it's run here, 20 levels of single donors were 0.15 eV from measured ones on average, or 50% of their mean depth, and mostly too deep. For impurities of all sorts it missed our pass mark in Ge, since it lacked over a fifth of the levels and it often mistook the change from one guest to another: 30 levels were 23% of the gap off on average, and mostly too high. The tests of the method as it's run here weren't blind: the calculation, and our rules for which values count, were refined after results on those cases had been seen, though nothing was fitted to them. With an earlier build of VASP, no larger supercell and the atoms held, a blind test missed our pass mark on 17 donors, whose depths were 0.19 eV from measured ones on average (79% of the mean depth)."}, "values": {"host_band_gap_eV": 0.7, "stable_charges": [1, -3], "transition_levels": [{"charges": "+1/-3", "above_valence_band_eV": 0.49, "below_conduction_band_eV": 0.2}]}}}, "agreement": "The functionals r²SCAN+rVV10, HSE06 and DD-RSH-CAM agree that this defect can turn positive (a donor level) or negative (an acceptor level), and that it is stable at a charge of +1 and −3. A level counts here however deep it is, and needn't dope the crystal. The one level that can be compared is (+1/−3): r²SCAN+rVV10, HSE06 and DD-RSH-CAM put it 69%, 72% and 70% of the way up their gaps, and differ by 3% of the gap. These results aren't independent: the hybrids start from r²SCAN+rVV10's structures and spins, or from each other's, and try no other charge, and r²SCAN+rVV10 takes HSE06's band edges.", "formation_energy_from_the_elements_in_mid_gap": {"about": "The guest comes from its element at 0 K, and any atom that it replaces returns to its own, so no compound limits their chemical potentials. The Fermi level is in the middle of HSE06's gap, and each method has its own lowest charge there. The elements have r²SCAN's structures and magnetic orders in each method, but for weak moments and moves worth under 0.05 eV, and any change that r²SCAN found in a larger supercell is added in each. Unless it's noted otherwise, the r²SCAN and rev-vdW-DF2 values are VASP's, shifted by our DFT code's difference from it on single points in r²SCAN. The HSE06 value comes from the same code and supercells as its levels, with no dispersion forces. The rev-vdW-DF2 value comes from single points in VASP on r²SCAN's structures and spins, at each charge within 0.5 eV of the lowest in r²SCAN. HSE06's and rev-vdW-DF2's formation energies haven't been checked against measurements.", "r²SCAN+rVV10": {"program": "VASP, shifted towards our DFT code", "charge": 1, "energy_eV": 1.82}, "HSE06": {"program": "our DFT code", "charge": 1, "energy_eV": 1.58, "by_charge_with_fermi_level_at_valence_band_top_eV": {"+1": 1.15, "−3": 3.63}}, "rev-vdW-DF2": {"program": "VASP, shifted towards our DFT code", "charge": 1, "energy_eV": 1.78}, "agreement": {"on_the_sign": "they agree", "spread_eV": 0.24, "spread_as_percent_of_the_mean_size": 14}}, "explaining_quantities": {"about": "These are for the first supercell, and the charges that came out stable, except those whose energy is only an estimate. Each functional relaxes from the last one's structure, and stops once it's predicted to gain under 8 meV more (16 in r²SCAN, after its first step), so distances may be a few hundredths of an Å off its own minimum, or still the last one's. One k-point can split bonds that should be equal, by as much as 6% for a soft centre in a narrow gap, and so a splitting of that size doesn't show a real distortion. A guest's move off its site may be false too. Orbitals are Kohn–Sham ones at the supercell's one k-point, which misses the band edges, and count from that functional's own valence-band top with no correction for the cell's charge, so they aren't transition levels. The nearest atoms needn't all be bonded.", "host_band_edges_on_r²SCAN+rVV10's_structure_with_the_mean_potentials_aligned": {"r²SCAN+rVV10": {"valence_band_top_eV": 0.0, "conduction_band_bottom_eV": 0.66}, "HSE06": {"valence_band_top_eV": -0.18, "conduction_band_bottom_eV": 0.66}}, "host_static_permittivity_in_r²SCAN_principal_values": [23.5, 102.9, 102.9], "r²SCAN+rVV10": {"moments_and_shares": "within VASP's atomic spheres", "nearest_atoms_of_the_replaced_atom_Å": {"Bi": [3.05, 3.08, 3.11], "Te": [3.75, 3.81]}, "by_charge": {"+1": {"nearest_atoms_Å": {"Bi": [1.9, 3.35, 3.37], "Te": [3.72, 3.74]}, "guest_off_its_site_Å": 1.15, "largest_move_of_a_host_atom_Å": 0.26, "the_cell's_moment_μB": 0, "highest_filled_orbital": {"eV": -0.31, "percent_on_the_guest": 0}, "lowest_empty_orbital": {"eV": 0.89, "percent_on_the_guest": 0}}, "-3": {"nearest_atoms_Å": {"Bi": [1.84, 3.44, 3.51], "Te": [2.48, 3.54]}, "guest_off_its_site_Å": 1.49, "largest_move_of_a_host_atom_Å": 2.69, "the_cell's_moment_μB": 0, "highest_filled_orbital": {"eV": -0.18, "percent_on_the_guest": 0}, "lowest_empty_orbital": {"eV": 1.17, "percent_on_the_guest": 0}}}}, "HSE06": {"moments_and_shares": "Hirshfeld's and Voronoi's, in our DFT code", "nearest_atoms_of_the_replaced_atom_Å": {"Bi": [3.05, 3.07, 3.09]}, "by_charge": {"+1": {"nearest_atoms_Å": {"Bi": [1.88, 3.42, 3.44]}, "guest_off_its_site_Å": 1.15, "largest_move_of_a_host_atom_Å": 0.27, "the_cell's_moment_μB": 0, "highest_filled_orbital": {"eV": -0.29, "percent_on_the_guest": 0}, "lowest_empty_orbital": {"eV": 1.25, "percent_on_the_guest": 4}}, "-3": {"nearest_atoms_Å": {"Bi": [1.82, 3.45], "Te": [2.51]}, "guest_off_its_site_Å": 1.51, "largest_move_of_a_host_atom_Å": 2.72, "the_cell's_moment_μB": 0, "highest_filled_orbital": {"eV": -0.2, "percent_on_the_guest": 1}, "lowest_empty_orbital": {"eV": 1.46, "percent_on_the_guest": 1}}}}, "DD-RSH-CAM": {"moments_and_shares": "Hirshfeld's and Voronoi's, in our DFT code", "nearest_atoms_of_the_replaced_atom_Å": {"Bi": [3.05, 3.08, 3.11], "Te": [3.75, 3.81]}, "by_charge": {"+1": {"nearest_atoms_Å": {"Bi": [1.9, 3.39, 3.41], "Te": [3.73, 3.74]}, "guest_off_its_site_Å": 1.15, "largest_move_of_a_host_atom_Å": 0.28, "the_cell's_moment_μB": 0, "highest_filled_orbital": {"eV": -0.33, "percent_on_the_guest": 1}, "lowest_empty_orbital": {"eV": 1.04, "percent_on_the_guest": 4}}, "-3": {"nearest_atoms_Å": {"Bi": [1.82, 3.45, 3.53], "Te": [2.48, 3.53]}, "guest_off_its_site_Å": 1.5, "largest_move_of_a_host_atom_Å": 2.72, "the_cell's_moment_μB": 0, "highest_filled_orbital": {"eV": -0.22, "percent_on_the_guest": 1}, "lowest_empty_orbital": {"eV": 1.27, "percent_on_the_guest": 1}}}}}, "structure": {"host": {"relaxed_in": "r²SCAN+rVV10", "relaxed_by": "our DFT code", "cell": {"a": 4.395, "c": 31.38}, "sites": [["Bi", "6c", 0, 0, 0.3984], ["Te", "3a", 0, 0, 0], ["Te", "6c", 0, 0, 0.2137]], "starting_structure": "a measured one from the Crystallography Open Database"}, "defect_in_r²SCAN+rVV10": {"supercell_vectors_Å": [[-10.987, 3.806, 0.0], [-2.197, 6.344, -10.46], [-2.197, -8.881, -10.46]], "the_16_nearest_atoms_from_the_guest_by_charge_Å": {"+1": [["Bi", 1.44, -0.86, 0.89], ["Bi", -0.66, 3.11, 1.06], ["Bi", -3.04, -1.0, 1.07], ["Te", 1.51, 1.63, 2.99], ["Te", -0.69, -2.17, 2.96], ["Te", 1.47, -3.36, -0.88], ["Te", 3.69, 0.41, -0.86], ["Te", 1.5, 1.58, -3.73], ["Te", -0.75, -2.19, -3.66], ["Te", -2.86, 1.67, 2.98], ["Te", -2.89, -3.38, -0.83], ["Te", 1.52, 4.21, -0.84], ["Bi", 3.7, 2.9, 0.9], ["Bi", -0.7, -4.69, 0.89], ["Te", -2.86, 1.59, -3.68], ["Bi", -0.7, 0.32, 5.05]], "-3": [["Bi", 0.09, 1.48, 1.08], ["Te", 0.05, -1.66, -1.84], ["Bi", -2.03, -0.12, 2.77], ["Bi", 2.23, -0.14, 2.71], ["Te", -2.11, 2.2, -1.79], ["Te", -2.08, -2.74, 1.09], ["Te", 2.25, 2.21, -1.78], ["Te", 2.29, -2.74, 1.06], ["Bi", -2.11, -0.4, -3.63], ["Bi", 2.29, -0.25, -3.54], ["Te", -4.28, 1.08, 1.06], ["Te", 4.49, 1.08, 1.04], ["Bi", 0.08, -4.05, 2.82], ["Te", -4.33, -1.58, -1.81], ["Bi", 0.09, 3.5, -3.53], ["Te", 4.45, -1.58, -1.78]]}}}, "notes": {"on all the methods": ["Charges from +1 to −3 were calculated, in a supercell of 50 atoms whose images lie 11.6 Å apart. There, at one mean-value k-point, away from Γ, VASP relaxed 102 defect structures with PBEsol, and then, with r²SCAN+rVV10, the best at each charge that the defect held. A relaxation stops, often at its first step in the second functional, once it is predicted to gain under 4 meV more in the first or 8 meV in the second (16 after its first step), and that gain is counted. One that runs out of steps may have up to 50 meV left. The size correction (after Kumagai and Oba) uses a static permittivity of 23 to 103 by axis. Of the structures in PBEsol, 52 began from random distortions on the reported site, at charges of +1, 0, −1, −2 and −3, and one of these came to no usable end. Where PBEsol left other forms near the best there, the lowest few were relaxed in r²SCAN+rVV10 too. Last, nine in PBEsol began from the best structure of a nearby charge. That stage found no clearly lower state that is counted. Each of two sites of Te had its own search through the charges. The numbers here are for the site Te2, on which the defect costs least in r²SCAN+rVV10, to within 0.05 eV, at a charge of −3.", "That near the conduction-band bottom, and at so high a charge, (+1/−3) may not lie in the gap at all, given the error of the correction for the cell's size.", "The levels on the other site are only for information, and are from r²SCAN+rVV10's energies in the first supercell, counted from HSE06's valence-band top. On Te1 it costs 0.32 eV more in mid-gap, and has (+1/−1) at 0.64 eV.", "Only the nearest neighbours are listed, so longer bonds may be left out.", "An element's sites are numbered in the order in which the structure lists them.", "Every value leaves out spin–orbit coupling, which in r²SCAN+rVV10 narrows the host's gap by 0.60 eV (88%).", "The host was relaxed with its symmetry kept. On a coarser k-mesh that both codes took, VASP's gap with the supercell's PAW files differs from our DFT code's in HSE06 by −0.060 eV (−7.1%), and in DD-RSH-CAM by −0.023 eV (−3.4%). The conduction-band bottom is set by our DFT code's gap, so depths below it from VASP's cells would change by as much against VASP's own.", "DD-RSH-CAM's share of exact exchange comes from the electronic permittivity in r²SCAN, and wasn't made self-consistent. Fitted to the screening in the random-phase approximation on r²SCAN's bands, its inverse range is 1.16 Å⁻¹.", "Spin–orbit coupling closes the host's gap in r²SCAN, or nearly does, and may invert its bands, so that gap's change may understate how far the edges move.", "The search can still miss a lower structure. In 91 settled defects of a random sample, twelve further random starting structures at each charge that they held lowered the least energy at some Fermi level by over 0.1 eV in 11, in r²SCAN's first supercell. The median of those falls was 0.4 eV (17% of the gap), and the largest 1.9 eV. Counting unstable charges too, 27 of 424 states fell by over 0.1 eV. This record's values include no such further random structures.", "To scale any error here, 0.1 eV is 12% of this crystal's gap in HSE06. The tests and other runs of ours that the methods' notes cite mostly used earlier builds of the programs."], "on r²SCAN+rVV10": ["Aligned by the mean electrostatic potential, HSE06's valence-band top lies 0.18 eV below r²SCAN+rVV10's, and its conduction-band bottom level with r²SCAN+rVV10's, whose gap is 0.66 eV with the supercell's settings. Unless it is said below, a deep level stays put while those edges move, so its depth changes by that edge's shift.", "With r²SCAN+rVV10, VASP also relaxed the states that are stable or nearly so in a larger supercell, of 95 atoms whose images lie 15.2 Å apart, and corrected them likewise. That changed their energies by −0.13 eV at +1, −0.14 eV at 0, −0.19 eV at −1, −0.10 eV at −2 and −0.01 eV at −3. In that cell they and the perfect crystal were last relaxed with four k-points in place of one, which by itself changed their energies by up to 0.27 eV. The results include those changes, while the structures and the relaxation that follows a capture are the first cell's. Any other charge takes the change of the nearest one that was repeated. Counting from the valence-band top, the first cell alone gave (+1/−3) at 0.55 eV. A still larger cell might move the formation energy by up to as much again, either way.", "The level (+1/−3) takes more than one electron at once (negative U), and there the charge 0 lies 0.20 eV higher, −1 lies 0.20 eV higher and −2 lies 0.42 eV higher.", "At a charge of +1, it has 1 Bi at 1.90 Å, where Te had 3 Bi at 3.06 Å (of which 2 Bi are now 3.36 Å away), and lies 1.2 Å off the site. At a charge of −3, it has 1 Bi at 1.84 Å, where Te had 3 Bi at 3.06 Å (of which 2 Bi are now 3.44 to 3.51 Å away), and lies 1.5 Å off the site, and one Bi atom has moved 2.7 Å towards the defect's site.", "At a charge of −1 it or the atoms near it can rearrange, but the best such structure that was found misses being stable by 0.20 eV where it comes nearest: it has 1 Bi at 1.86 Å, where Te had 3 Bi at 3.06 Å (of which 2 Bi are now 3.68 to 3.75 Å away), and lies 1.3 Å off the site.", "At a charge of −2 the defect can capture an electron from the conduction-band bottom, which frees 0.68 eV. The atoms then rearrange, by 22.2 amu^½ Å in mass-weighted distance, and give 0.72 eV to phonons, which is more than that, so it gives off no light. Of that relaxation, 0.06 eV is the correction for the cell's size, mostly for the ions' polarisation beyond it. The motion and its forces are only those within the cell. An atom moves by 1.5 Å or more, even to the nearest copy of the final structure. Any error in HSE06's gap passes into these energies. So this capture's relaxation probably includes a step from one well to another, which one pair of parabolas doesn't describe, and no phonon energy, Huang–Rhys factor, barrier or width is given. This capture is at the level (−2/−3), 0.16 eV above the valence-band top and 0.68 eV below the conduction-band bottom. That isn't among the levels above, since the state at a charge of −2 misses being stable by 0.42 eV where it comes nearest. In that state, with one unpaired electron and 38% of the atoms' spin on one Bi, it has 1 Bi at 1.89 Å, where Te had 3 Bi at 3.06 Å (of which 2 Bi are now 3.88 to 4.02 Å away), and lies 1.4 Å off the site, and one Bi atom has moved 1.2 Å towards the defect's site. In our tests of an earlier version of this method in GaN, emission peaks were 0.15 to 0.9 eV too low, or 4 to 26% of its gap.", "H₂ is taken as no richer than at 1000 K and 1 bar, and all else is at 0 K.", "The chemical potentials rest on energies at 0 K in r²SCAN+rVV10, by our DFT code, of the elements, the host and any competing phases, each relaxed within its symmetry and searched for lower magnetic states in small cells. Those phases were picked from lists of known and predicted crystals by earlier calculations and learned potentials' estimates, so one may have been missed. Unmeasured cells that seem to be only the host with a little of the guest weren't counted.", "The potentials depend on a compound of which our lists have no measured structure. If it isn't really so stable, the defect would usually cost less."], "on HSE06": ["Our DFT code then relaxed the perfect cell and six of the defect's structures in HSE06, on the same lattice but without dispersion forces. The perfect cell's atoms moved by up to 0.03 Å, which gained 0.03 eV, and the defect's structures were given the same moves beforehand. The valence-band top and the gap of 0.86 eV are HSE06's by our DFT code for the crystal's own cell, whose atoms were relaxed likewise, but on a k-mesh and with its symmetry kept. That widened the gap by 0.02 eV.", "At each structure's end our DFT code searched for a lower electronic state, with the net spin free. The atoms were held in that search, so it can miss a state that is lower only once they have moved. For the states that count it found none more than 0.03 eV lower.", "With r²SCAN+rVV10, VASP also relaxed the states that are stable or nearly so in a larger supercell, of 95 atoms whose images lie 15.2 Å apart, and corrected them likewise. That changed their energies by −0.13 eV at +1, −0.14 eV at 0, −0.19 eV at −1, −0.10 eV at −2 and −0.01 eV at −3. In that cell they and the perfect crystal were last relaxed with four k-points in place of one, which by itself changed their energies by up to 0.27 eV. HSE06 wasn't run in that cell, and its energies at those charges are given the same changes. Any other charge takes the change of the nearest one that was repeated.", "As the Fermi level rises through the gap, the defect's charge goes from +1 to −3. (+1/−3) lies 0.62 eV above the valence-band top and 0.24 eV below the conduction-band bottom. It takes more than one electron at once (negative U), and there the charge 0 lies 0.24 eV higher by a hydrogen-like estimate, −1 lies 0.29 eV higher and −2 lies 0.53 eV higher.", "Counting from the valence-band top, the study from r²SCAN+rVV10's energies, in HSE06's gap of 0.84 eV on r²SCAN's structure, has (+1/−3) at 0.58 eV.", "At a charge of +1, it has 1 Bi at 1.88 Å, where Te had 3 Bi at 3.05 Å (of which 2 Bi are now 3.43 Å away), and lies 1.2 Å off the site. At a charge of −3, it has 1 Bi at 1.82 Å, where Te had 3 Bi at 3.05 Å (of which 2 Bi are now 3.45 to 3.53 Å away), and lies 1.5 Å off the site, and one Bi atom has moved 2.7 Å towards the defect's site.", "At a charge of −1 it can rearrange, but the best such structure that was found misses being stable by 0.29 eV where it comes nearest: it has 1 Bi at 1.85 Å, where Te had 3 Bi at 3.05 Å (of which 2 Bi are now 3.72 to 3.77 Å away), and lies 1.4 Å off the site.", "The defect's own relaxation in HSE06 gained 0.03 eV at +1, 0.02 eV at 0, 0.02 eV at −1, 0.02 eV at −2 and 0.02 eV at −3."], "on DD-RSH-CAM": ["Our DFT code then relaxed the perfect cell and six of the defect's structures in DD-RSH-CAM, on the same lattice but without dispersion forces. The perfect cell's atoms hardly moved. The valence-band top and the gap of 0.70 eV are DD-RSH-CAM's by our DFT code for the crystal's own cell, whose atoms were relaxed likewise, but on a k-mesh and with its symmetry kept. That hardly changed the gap. DD-RSH-CAM's share of exact exchange falls from 100% at short range to 4% at long range, which is the inverse of the crystal's electronic permittivity, and is half way between at 0.4 Å.", "At each structure's end our DFT code searched for a lower electronic state, with the net spin free. The atoms were held in that search, so it can miss a state that is lower only once they have moved. For the states that count it found none more than 0.03 eV lower.", "With r²SCAN+rVV10, VASP also relaxed the states that are stable or nearly so in a larger supercell, of 95 atoms whose images lie 15.2 Å apart, and corrected them likewise. That changed their energies by −0.13 eV at +1, −0.14 eV at 0, −0.19 eV at −1, −0.10 eV at −2 and −0.01 eV at −3. In that cell they and the perfect crystal were last relaxed with four k-points in place of one, which by itself changed their energies by up to 0.27 eV. DD-RSH-CAM wasn't run in that cell, and its energies at those charges are given the same changes. Any other charge takes the change of the nearest one that was repeated.", "As the Fermi level rises through the gap, the defect's charge goes from +1 to −3. (+1/−3) lies 0.49 eV above the valence-band top and 0.20 eV below the conduction-band bottom. It takes more than one electron at once (negative U), and there the charge 0 lies 0.20 eV higher by a hydrogen-like estimate, −1 lies 0.22 eV higher and −2 lies 0.45 eV higher.", "Counting from the valence-band top, the study from r²SCAN+rVV10's energies, in HSE06's gap of 0.8 eV, has (+1/−3) at 0.58 eV. That puts (+1/−3) 0.26 eV below HSE06's conduction-band bottom.", "At a charge of +1, it has 1 Bi at 1.90 Å, where Te had 3 Bi at 3.06 Å (of which 2 Bi are now 3.40 Å away), and lies 1.2 Å off the site. At a charge of −3, it has 1 Bi at 1.82 Å, where Te had 3 Bi at 3.06 Å (of which 2 Bi are now 3.45 to 3.53 Å away), and lies 1.5 Å off the site, and one Bi atom has moved 2.7 Å towards the defect's site.", "At a charge of −1 it can rearrange, but the best such structure that was found misses being stable by 0.22 eV where it comes nearest: it has 1 Bi at 1.85 Å, where Te had 3 Bi at 3.06 Å (of which 2 Bi are now 3.73 to 3.80 Å away), and lies 1.3 Å off the site.", "The defect's own relaxation in DD-RSH-CAM gained 0.02 eV at +1, 0.01 eV at 0, 0.01 eV at −1, 0.01 eV at −2 and 0.01 eV at −3."]}, "run_times": ["HSE06 single point, with a search for lower states, in our DFT code (50 atoms): 18 s on one H200.", "HSE06 relaxation, with a search for lower states, in our DFT code (50 atoms): 20 s on one H200.", "HSE06 band edges of the host in our DFT code, 2 runs (5 atoms): 11 to 15 s each on 16 vCPUs (AMD EPYC).", "HSE06 relaxation of the host's own cell in our DFT code (5 atoms): 56 s on 8 vCPUs (Intel Xeon).", "HSE06 relaxation, with a search for lower states, in our DFT code, 6 runs (50 atoms): 982 to 6,918 s each on 8 vCPUs (AMD EPYC, Intel Xeon).", "DD-RSH-CAM single point, with a search for lower states, in our DFT code (50 atoms): 26 s on one H200.", "DD-RSH-CAM relaxation, with a search for lower states, in our DFT code (50 atoms): 15 s on one H200.", "DD-RSH-CAM band edges of the host in our DFT code (5 atoms): 17 s on 16 vCPUs (AMD EPYC).", "DD-RSH-CAM relaxation of the host's own cell in our DFT code (5 atoms): 15 s on 8 vCPUs (AMD EPYC).", "DD-RSH-CAM relaxation, with a search for lower states, in our DFT code, 6 runs (50 atoms): 1,207 to 4,050 s each on 8 vCPUs (AMD EPYC, Intel Xeon).", "HSE06 single point of a reference in our DFT code, 2 runs (2 to 3 atoms): 5 to 46 s each on 8 vCPUs (AMD EPYC).", "r²SCAN+rVV10 single point, with a search for lower states, in our DFT code, 3 runs (50 atoms): 59 to 77 s each on 8 vCPUs (AMD EPYC).", "r²SCAN+rVV10 single point of a reference in our DFT code, 2 runs (2 to 3 atoms): 4 to 7 s each on 8 vCPUs (AMD EPYC).", "G₀W₀ of the host in our DFT code (5 atoms): 56 s on 16 vCPUs (AMD EPYC).", "G₀W₀ of a doped supercell in our DFT code, 3 runs (50 atoms): 137 to 209 s each on 16 vCPUs (Intel Xeon)."]}